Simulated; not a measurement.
{"formula": "BaAl2Sb2O7", "space_group": "R32", "property": "band gap under pressure", "method": {"name": "r²SCAN, from cells of slightly less and more volume with the shape and atoms relaxed, at 0 K", "program": "dft", "known_error": "In our tests of r²SCAN on nine mostly stiff crystals without moments, the gap's dE/d ln V was on average 1.0 eV from the measured one and its dE/dP 7 meV per GPa, though a soft crystal's error per GPa can be many times that."}, "notes": ["The slopes leave out spin–orbit coupling, which can change them.", "The remaining notes are on the crystal's structure and ground state.", "The gap in r²SCAN is typically 20 to 30% too narrow, by our tests."], "values": {"gap_slope_with_pressure_meV_per_GPa": -46.9, "gap_slope_with_log_volume_eV": 2.77, "least_direct_gap_slope_with_log_volume_eV": 1.17, "hydrostatic_bulk_modulus_GPa": 59.0}, "structure": {"cell": {"a": 5.461, "c": 24.014}, "sites": [["Ba", "3a", 0, 0, 0], ["Al", "6c", 0, 0, 0.4286], ["Sb", "6c", 0, 0, 0.2205], ["O", "3b", 0, 0, 0.5], ["O", "18f", -0.0001, 0.5899, 0.0691]], "relaxed_in": "r²SCAN", "starting_structure": "a calculated one from the Materials Project"}, "ground_state": {"method": "r²SCAN", "program": "dft", "energy_above_hull_meV_per_atom": 2, "band_gap_eV": 3.78, "band_gap_with_spin_orbit_eV": 3.77, "magnetic_order": "none"}, "notes_on_the_results": {"notes": ["With 2% less and more volume (steps of 0.02 in ln V), and the shape and atoms relaxed, the pressure changes by +1.23 and −1.13 GPa, which is a bulk modulus of 59.0 GPa. Each 1% of volume changes a by 0.23% and c by 0.53%.", "The r²SCAN gap changes by −58 meV when squeezed and by +53 meV when stretched, so dE/d ln V is 2.77 eV and dE/dP is −46.9 meV per GPa.", "The least direct gap changes by −25 meV when squeezed and by +22 meV when stretched, so its dE/d ln V is 1.17 eV and its dE/dP is −19.8 meV per GPa."]}, "run_times": {"this_property": ["r²SCAN relaxation in a fixed cell, 5 runs (12 atoms, 196 k-points): from 8 s (2 steps) to 16 s (5 steps) on 16 vCPUs (AMD EPYC), summing to 56 s.", "r²SCAN single point with band energies, 3 runs (12 atoms, 49 k-points, bands at 29 k-points): 11 s each on 4 vCPUs (AMD EPYC), summing to 33 s.", "Together these used 17 vCPU-minutes."]}}